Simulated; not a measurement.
{"formula": "ScHf2ZrAs4", "space_group": "P2/m", "property": "optical response and colour of a metal", "method": {"name": "r²SCAN", "program": "dft", "known_error": "In our tests on 21 metals, its reflectance near 633 nm missed the measured one by 4 percentage points in the median, but by 19 to 28 in copper, TiN and AuAl₂, and in an earlier test by 38 in VN."}, "notes": ["The spectrum is that of independent particles, without local fields or spin–orbit coupling. The free electrons' damping isn't calculated, but taken as 0.1 eV. The transitions between bands are smeared by 0.1 eV, and their lifetimes, which would smooth peaks and dips, are left out.", "A reflectance is a flat surface's at normal incidence, and the colour is that of its mirror reflection in daylight. They and ε are means over polarisations. The film is free-standing and has that mean ε, and the sunlight is AM1.5G. The sphere is far smaller than the wavelength, and a value for a range is a mean over photon energy. The dip is the lowest clear local minimum from 390 to 750 nm, and its place is only rough.", "The lowest plasmon is taken as the first energy at which ε₁ rises through zero with an ε₂ under 2, or under 5 if that zero is sharp. The strongest peak of energy loss can lie far higher. Over 8 eV ε₁ often grazes zero, so the plasmon can be many eV wide, and another zero could have counted. Its energy hasn't been tested against measurement."], "values": {"unscreened_plasma_energy_of_free_electrons_eV": 5.12, "least_unscreened_plasma_energy_over_polarisations_eV": 4.89, "polarisation_of_plasmon_and_onset": "none, as they are those of the mean ε", "lowest_plasmon_eV": 18.9, "interband_onset_eV": null, "reflectance_percent": {"450 nm": 38, "550 nm": 36, "633 nm": 35, "650 nm": 35}, "permittivity_at_633_nm": {"ε1": 3.4, "ε2": 9.1}, "dip_in_reflectance": {"wavelength_nm": 660, "reflectance_percent": 35}, "interband_ε2": {"0.5 eV": 31, "0.75 eV": 12, "1 eV": 8.8, "1.25 eV": 7.8, "1.5 eV": 7.2, "2 eV": 9.0, "3 eV": 10, "5 eV": 11}, "colour_CIELAB": {"L*": 66, "a*": 0, "b*": -2, "C*": 2}, "sunlight_absorbed_by_an_opaque_piece_percent": 48, "daylight_through_a_10_nm_film_percent": 42, "width_of_hyperbolic_range_eV": 0.0, "absorption_of_a_small_sphere_in_water_um2_per_um3": {"400 to 700 nm": 16, "700 to 1350 nm": 12}, "mean_interband_ε2_from_800_to_2500_nm": 11}, "structure": {"cell": {"a": 6.648, "b": 3.832, "c": 6.655, "beta": 109.36}, "sites": [["Sc", "1a", 0, 0, 0], ["Hf", "1e", 0.5, 0.5, 0], ["Hf", "1g", 0.5, 0, 0.5], ["Zr", "1f", 0, 0.5, 0.5], ["As", "2m", 0.2532, 0, 0.7527], ["As", "2n", 0.2522, 0.5, 0.2492]], "relaxed_in": "r²SCAN", "starting_structure": "a calculated one from the Alexandria database"}, "ground_state": {"method": "r²SCAN", "program": "dft", "energy_above_hull_meV_per_atom": 43, "magnetic_order": "none"}, "notes_on_the_results": {"notes": ["The free electrons' plasma energy is 5.12 eV (5.3 along b, 5.2 at 5° from a and 4.9 nearly perpendicular to the ab plane). The mean ε₁ first rises through zero at 1.64 eV, but with an ε₂ of 8.3 that is too damped to count as a plasmon. The lowest zero that is sharp, or has little loss, is the plasmon at 18.90 eV.", "Up to 8 eV, the mean ε₂ of the transitions between bands has a local peak of 12 at 3.7 eV. It is already over 1 at 0.3 eV, the lowest energy that is looked at, so no onset is given. A clear window, in which it stays under 1 just above the plasmon, is looked for only where the plasmon lies under 5 eV.", "Between 0.5 and 5 eV, a small sphere of it in water absorbs with its most prominent peak at 1.49 eV, where its cross-section for each volume is 20 μm² per μm³ and ε is −2.9 + 7.8i for the polarisation that absorbs most. By 5 eV that cross-section has risen further, to 42. The sphere's plasmon needs ε₁ near −3.5 and a small ε₂."]}, "run_times": {"this_property": ["r²SCAN single point with independent-particle optics (8 atoms, 384 k-points, 192-point k-mesh for the optics, 137 bands, k·p interpolation between the k-points): 2.0 min on 4 vCPUs (AMD EPYC)."]}}